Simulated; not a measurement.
{"formula": "Ca3Ag3Al8", "space_group": "Immm", "property": "plasma frequency and Fermi velocity", "method": {"name": "r²SCAN", "program": "The DFT code and BoltzTraP2 26.3.1", "known_error": "In our tests on 28 metals, its plasma frequencies missed the measured ones by 13% in the median and were mostly too high, most of all in the magnets Fe and FeSn, at 1.7 and 2.6 times the measured."}, "notes": ["BoltzTraP2 interpolated the bands from 350 irreducible k-points. The sums over the Fermi surface are at 300 K, without spin–orbit coupling. The plasma frequency is Drude's, unscreened. All electrons are taken to have one mean free path λ, which isn't calculated. Correlations that make electrons heavier are left out."], "structure": {"cell": {"a": 4.401, "b": 10.127, "c": 12.664}, "sites": [["Ca", "2a", 0, 0, 0], ["Ca", "4i", 0, 0, 0.3045], ["Ag", "2d", 0.5, 0, 0.5], ["Ag", "4h", 0, 0.2035, 0.5], ["Al", "8l", 0, 0.2809, 0.1315], ["Al", "8l", 0, 0.3673, 0.3373]], "relaxed_in": "r²SCAN", "starting_structure": "a calculated one from the Alexandria database"}, "values": {"plasma_frequency_eV": 4.03, "rms_fermi_velocity_1e5_m_per_s": 6.86, "resistivity_times_mean_free_path_1e-16_ohm_m2": 21.6, "lowest_plasma_frequency_eV": 3.74, "highest_plasma_frequency_eV": 4.24, "resistivity_times_mean_free_path_along_best_axis_1e-16_ohm_m2": 19.2, "resistivity_times_mean_free_path_along_worst_axis_1e-16_ohm_m2": 24.4}, "ground_state": {"method": "r²SCAN", "program": "dft", "energy_above_hull_meV_per_atom": 30, "magnetic_order": "none"}, "notes_on_the_results": {"notes": ["The plasma frequency is 4.24 eV along a, 4.08 along c and 3.74 along b, with a root mean square of 4.03. On their own k-mesh, these sums have 0.27 states per eV and atom at the Fermi level.", "The resistivity times λ is 19.2 × 10⁻¹⁶ Ω m² along a, 21.6 along c and 24.4 along b, with a harmonic mean of 21.6."]}, "run_times": {"this_property": ["r²SCAN single point with band energies, 5 runs (14 atoms, 160 k-points): from 10 s (bands at 54 k-points) to 22 s (bands at 320 k-points) on 16 vCPUs (AMD EPYC), summing to 76 s.", "BoltzTraP2, band interpolation and Boltzmann transport, 3 runs (14 atoms, 6 bands): from 4 s (54 irreducible k-points) to 7 s (350 irreducible k-points) on 4 vCPUs (AMD EPYC), summing to 16 s.", "Together these used 21 vCPU-minutes."]}}